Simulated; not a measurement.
{"formula": "La2RuCu3Ga4", "space_group": "P-4m2", "property": "Mössbauer parameters", "of": {"nucleus": "99Ru"}, "method": {"name": "r²SCAN", "program": "dft", "known_error": "In our tests its isomer shifts missed 11 measured ones by 0.06 mm/s on average, of a range of 1.9."}, "notes": ["The parameters are for atoms at rest. Velocities are for the γ ray of 89.4 keV. The coupling is eQVzz, for the excited level's tabulated quadrupole moment Q of +231 mb (Stone, IAEA, INDC(NDS)-0833, 2021).", "The isomer shift is against Ru metal, from the density at the nucleus by a straight line that is fitted to the measured shifts of 11 sites. Four of those are complex ions, which we calculated in salts of our own choice. We haven't compared this nucleus's calculated couplings with measured ones."], "values": {"sites": {"Ru": {"isomer_shift_mm_per_s": -0.31, "quadrupole_coupling_mm_per_s": 0.01, "Vzz_1e21_V_per_m2": 0.087, "asymmetry": 0, "Vzz_axis": "along c"}}}, "structure": {"cell": {"a": 4.22, "c": 10.294}, "sites": [["La", "2g", 0, 0.5, 0.2503], ["Ru", "1a", 0, 0, 0], ["Cu", "1b", 0.5, 0.5, 0], ["Cu", "2g", 0, 0.5, 0.6296], ["Ga", "1c", 0.5, 0.5, 0.5], ["Ga", "1d", 0, 0, 0.5], ["Ga", "2g", 0, 0.5, 0.8732]], "relaxed_in": "r²SCAN", "starting_structure": "a calculated one from the Alexandria database"}, "ground_state": {"method": "r²SCAN", "program": "dft", "energy_above_hull_meV_per_atom": 27, "magnetic_order": "none"}, "notes_on_the_results": {"notes": ["By Löwdin's projections, Ru's d orbitals hold 7.51 electrons, and dxy + dx²−y² − (dxz + dyz)/2 − dz² is −0.16, with z along the axis of Vzz. These counts move charge from anions to cations, so they compare only between sites with like neighbours, and to about 0.03 electron. A positive imbalance makes Vzz more positive, but uneven p orbitals, which aren't counted, often outweigh it."]}, "run_times": {"this_property": ["r²SCAN single point with electric field gradients (10 atoms, 2,250 k-points): 38 s on 16 vCPUs (AMD EPYC).", "r²SCAN single point with electric field gradients (10 atoms, 968 k-points): 59 s on 4 vCPUs (AMD EPYC).", "r²SCAN single point (10 atoms, 486 k-points): 54 s on 4 vCPUs (AMD EPYC).", "Together these used 18 vCPU-minutes."]}}